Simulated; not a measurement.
{"material": "amorphous SiO₂/largely crystalline HfO₂ with an oxide layer of 50% Be and 50% Ra", "family": "dipole layers between amorphous silica and largely crystalline hafnia", "design": {"dopant": "Ra", "codopant": "Be", "share": 50}, "added_cations_1e14_per_cm2": {"Be": 3.63, "Ra": 3.63}, "method": "Learned potentials made this structure. NEP89 quenched the two films, and PET-MAD relaxed them, and then, with every mass set to 25 u, melted the middle of the stack at 5000 K, held it at 3200 K for 4.5 ps, cooled it to 1400 K in 9 ps and then to 100 K, and relaxed it. r²SCAN at 500 eV (PAW, Γ point, dipole correction) then relaxed it for up to 12 steps, towards 0.12 eV/Å. Atoms tagged 0 stayed where the potentials put them, and those tagged 2 moved as one body. The undoped stacks' and crystalline oxides' values were calculated beforehand in the DFT code, with the same PAW files. A threshold shift is the vacuum step of a blank, which is the same stack with a layer of HfO₂, less this stack's.", "check_against_measurements": "This method missed its check: for six elements, differences between mean shifts were 0.32 V off, where 0.25 was allowed and predicting no change gives 0.44. That supports a large change's direction, and not its size. The other quantities are unchecked. No measured shift was compared for Be. No measured shift was compared for Ra.", "limits": "There is no silicon channel, gate metal or fixed charge, and the layer was put at the interface by hand. The potentials have no explicit long-range electrostatics. PET-MAD's energies favour large dipoles more than r²SCAN's do, so it probably exaggerates differences between layers. The slab's free faces can set its gap. The melt's height is fixed by an assumed volume for each oxide, which the added thickness mostly repeats.", "note": "This is one small glass. Its step scatters from glass to glass by 0.6 to 1.2 V, depending on the layer, so only the mean of many is a prediction. A state's shares are as the DFT code divides it among the atoms, and another division would give other shares.", "zero_of_the_shifts": "The blank only adds HfO₂ to HfO₂, which should shift nothing, yet its vacuum step lies 0.26 ± 0.05 V from that of the stack with no layer, for an unknown cause. So the zero of these shifts is unsure by about that much, and those from the blank were mostly more negative than the measured ones.", "threshold_shift_of_all_cells_V": {"mean": -0.628, "standard_error": 0.077, "cells": 128, "mean_from_the_stack_with_no_layer": -0.363}, "r2SCAN": {"vacuum_step_hafnia_less_silica_eV": -0.499, "slab_gap_eV": 4.23, "highest_filled_state_shares": {"O": 0.95, "Si": 0.0, "Hf": 0.03, "Be": 0.01, "Ra": 0.01}, "lowest_empty_state_shares": {"O": 0.51, "Si": 0.08, "Hf": 0.39, "Be": 0.0, "Ra": 0.03}, "threshold_shift_V": -0.603, "largest_force_left_eV_per_angstrom": 0.09, "dopants": {"Be": {"effective_coordination_number": 2.86, "oxygen_bond_angstrom": 1.56, "share_of_its_oxygens_on_Si": 0.42, "share_of_its_oxygens_on_Hf": 0.58}, "Ra": {"effective_coordination_number": 5.88, "oxygen_bond_angstrom": 2.836, "share_of_its_oxygens_on_Si": 0.43, "share_of_its_oxygens_on_Hf": 0.67}}, "Si_O_Si_bridges": 44, "oxygens_on_one_Si": 8, "O_O_bonds": 0}, "structure_from_the_learned_potentials": {"cell_angstrom": [10.5, 10.5, 29.0], "elements": "O Si O Si O O Si Si O Si O Si O O O O Si O O O O Si Si O O O Si O O O O O Si O O O O Si O O O O Si O O Si Si Si O O O Si O O Si O O O O O O Si Si O O O O O Si Si Si Si O O O O O Hf O Hf O Hf O O O O Hf O O O Hf O O O Hf Hf O O O O O Hf O O O Hf O O O O O Hf Hf Hf Hf Hf Hf O O Hf O O O O Hf Hf O Hf O O Hf O Hf O O O O Hf Hf Hf O O O O O O O O Be Ra Be O Be Ra Be O Ra O O Ra", "tags": "1100011110000011101010000110011010101000100101000000110010011111111111001212111211112212122112111112212212221221121221222122121222221111221212111111111111111111", "positions_angstrom": [[0.982, 9.107, 14.011], [6.799, 1.74, 12.859], [5.775, 4.204, 5.661], [0.482, 7.724, 6.304], [7.397, 4.171, 7.671], [2.881, 3.769, 10.132], [5.853, 0.924, 10.15], [1.19, 8.237, 12.718], [6.731, 0.833, 14.164], [7.151, 4.893, 6.224], [1.87, 5.605, 8.539], [2.647, 4.184, 8.55], [4.549, 8.046, 6.562], [10.038, 4.964, 7.535], [6.616, 2.28, 9.666], [9.592, 9.336, 15.933], [6.384, 6.575, 9.974], [0.224, 9.252, 5.76], [7.527, 7.736, 9.908], [6.677, 8.81, 7.675], [5.664, 1.107, 11.754], [1.114, 0.074, 6.212], [10.056, 5.0, 5.904], [2.691, 8.866, 8.465], [0.391, 0.531, 7.58], [0.426, 6.84, 12.792], [2.792, 4.7, 11.477], [0.072, 7.45, 7.88], [1.223, 1.496, 5.431], [9.977, 5.866, 9.943], [0.807, 1.163, 12.305], [8.544, 4.627, 5.4], [3.233, 9.937, 9.57], [0.797, 4.043, 5.424], [3.841, 2.65, 14.251], [3.434, 2.932, 5.715], [6.888, 10.217, 9.932], [5.918, 7.465, 7.193], [4.088, 4.281, 7.814], [10.306, 6.548, 5.422], [5.277, 4.744, 15.102], [8.363, 1.619, 7.765], [0.286, 5.98, 8.56], [9.089, 3.361, 10.125], [2.669, 10.062, 6.266], [4.858, 3.834, 13.812], [9.507, 0.617, 8.388], [7.537, 9.067, 9.02], [5.611, 6.534, 8.485], [2.092, 7.518, 6.252], [8.942, 9.605, 8.493], [4.738, 3.371, 6.618], [8.259, 1.756, 12.188], [9.904, 0.88, 10.052], [7.131, 2.637, 8.155], [1.788, 3.089, 7.677], [7.278, 5.287, 10.353], [5.706, 2.26, 7.388], [6.842, 6.506, 6.256], [3.991, 4.601, 12.585], [4.455, 0.506, 9.396], [0.121, 5.242, 12.929], [3.77, 7.449, 11.353], [5.312, 6.922, 11.192], [1.358, 4.454, 12.188], [3.811, 8.921, 10.69], [2.89, 7.9, 12.717], [2.006, 0.353, 10.07], [0.683, 0.254, 11.026], [8.849, 4.859, 10.605], [1.808, 2.898, 6.04], [3.081, 8.616, 6.9], [3.962, 3.162, 18.097], [1.992, 9.109, 23.596], [1.824, 2.766, 19.423], [5.492, 9.107, 23.592], [9.989, 7.947, 18.357], [0.259, 6.549, 19.481], [1.933, 7.98, 19.466], [3.742, 2.71, 23.158], [3.377, 5.897, 17.738], [3.646, 1.686, 19.466], [3.942, 8.502, 17.902], [6.616, 5.841, 17.53], [3.745, 4.179, 21.767], [7.244, 4.178, 21.776], [6.367, 3.879, 17.025], [2.001, 6.666, 23.541], [7.406, 8.382, 18.064], [0.241, 4.182, 21.78], [7.241, 2.705, 23.163], [5.532, 8.109, 19.678], [9.073, 0.219, 19.92], [8.991, 6.665, 23.548], [3.785, 6.965, 19.443], [0.294, 1.445, 19.516], [3.505, 0.565, 17.831], [5.543, 9.875, 16.138], [2.037, 5.478, 19.942], [1.995, 3.858, 23.588], [7.246, 1.453, 21.577], [5.724, 9.597, 18.122], [3.75, 6.707, 21.582], [0.234, 1.456, 21.582], [0.145, 4.978, 18.034], [5.494, 5.296, 22.064], [0.239, 9.428, 21.782], [7.245, 6.706, 21.586], [8.364, 3.878, 16.796], [3.74, 9.427, 21.776], [8.99, 3.856, 23.596], [2.205, 4.327, 18.104], [3.463, 2.05, 16.227], [3.743, 7.958, 23.169], [2.11, 9.445, 18.085], [0.242, 7.961, 23.176], [8.992, 5.297, 22.072], [2.072, 0.266, 19.949], [5.493, 1.413, 23.528], [7.242, 7.958, 23.172], [3.741, 1.452, 21.576], [0.378, 0.243, 17.91], [7.244, 9.425, 21.778], [5.493, 6.663, 23.542], [9.064, 9.622, 17.801], [0.24, 2.709, 23.166], [6.534, 3.204, 18.854], [5.493, 0.041, 22.059], [0.244, 6.708, 21.59], [8.99, 9.108, 23.6], [1.99, 0.044, 22.065], [5.489, 3.855, 23.589], [6.974, 6.667, 19.355], [9.298, 2.718, 19.005], [1.934, 3.362, 16.39], [8.871, 5.817, 19.902], [1.99, 1.417, 23.533], [8.99, 0.045, 22.066], [7.461, 1.644, 19.46], [1.995, 5.298, 22.066], [0.72, 9.133, 11.417], [8.988, 1.414, 23.539], [6.216, 3.244, 13.125], [5.375, 5.586, 19.968], [7.441, 0.467, 17.849], [10.449, 4.783, 14.434], [2.855, 6.224, 10.875], [1.604, 8.472, 16.459], [0.584, 9.094, 15.5], [9.034, 6.417, 15.926], [9.376, 3.932, 18.015], [5.603, 2.088, 16.224], [9.005, 2.087, 10.914], [3.323, 0.363, 13.148], [6.099, 0.721, 15.573], [9.184, 4.987, 12.197], [3.975, 7.198, 15.567], [5.516, 0.556, 19.747], [2.284, 0.754, 15.38], [10.435, 2.092, 14.77]]}, "structure_after_r2SCAN": {"cell_angstrom": [10.5, 10.5, 29.0], "elements": "O Si O Si O O Si Si O Si O Si O O O O Si O O O O Si Si O O O Si O O O O O Si O O O O Si O O O O Si O O Si Si Si O O O Si O O Si O O O O O O Si Si O O O O O Si Si Si Si O O O O O Hf O Hf O Hf O O O O Hf O O O Hf O O O Hf Hf O O O O O Hf O O O Hf O O O O O Hf Hf Hf Hf Hf Hf O O Hf O O O O Hf Hf O Hf O O Hf O Hf O O O O Hf Hf Hf O O O O O O O O Be Ra Be O Be Ra Be O Ra O O Ra", "tags": "1100011110000011101010000110011010101000100101000000110010011111111111001212111211112212122112111112212212221221121221222122121222221111221212111111111111111111", "positions_angstrom": [[0.935, 9.189, 13.93], [6.705, 1.755, 12.813], [5.775, 4.204, 5.661], [0.482, 7.724, 6.304], [7.397, 4.171, 7.671], [2.873, 3.786, 10.124], [5.834, 0.923, 10.115], [1.163, 8.296, 12.662], [6.579, 0.856, 14.117], [7.151, 4.893, 6.224], [1.87, 5.605, 8.539], [2.647, 4.184, 8.55], [4.549, 8.046, 6.562], [10.038, 4.964, 7.535], [6.599, 2.283, 9.649], [9.509, 9.52, 15.832], [6.373, 6.585, 9.981], [0.224, 9.252, 5.76], [7.526, 7.736, 9.901], [6.677, 8.81, 7.675], [5.585, 1.118, 11.699], [1.114, 0.074, 6.212], [10.056, 5.0, 5.904], [2.691, 8.866, 8.465], [0.391, 0.531, 7.58], [0.362, 6.924, 12.667], [2.767, 4.761, 11.441], [0.072, 7.45, 7.88], [1.223, 1.496, 5.431], [9.95, 5.864, 9.92], [0.738, 1.255, 12.23], [8.544, 4.627, 5.4], [3.227, 9.967, 9.554], [0.797, 4.043, 5.424], [3.743, 2.726, 14.183], [3.434, 2.932, 5.715], [6.882, 10.221, 9.92], [5.918, 7.465, 7.193], [4.088, 4.281, 7.814], [10.306, 6.548, 5.422], [5.206, 4.81, 15.023], [8.363, 1.619, 7.765], [0.286, 5.98, 8.56], [9.06, 3.361, 10.126], [2.669, 10.062, 6.266], [4.793, 3.88, 13.756], [9.507, 0.617, 8.388], [7.537, 9.067, 9.02], [5.611, 6.534, 8.485], [2.092, 7.518, 6.252], [8.942, 9.605, 8.493], [4.738, 3.371, 6.618], [8.175, 1.756, 12.161], [9.89, 0.899, 10.021], [7.131, 2.637, 8.155], [1.788, 3.089, 7.677], [7.26, 5.296, 10.358], [5.706, 2.26, 7.388], [6.842, 6.506, 6.256], [3.976, 4.676, 12.523], [4.466, 0.5, 9.31], [0.109, 5.327, 12.906], [3.74, 7.492, 11.333], [5.293, 6.977, 11.17], [1.33, 4.54, 12.135], [3.802, 8.978, 10.696], [2.868, 7.921, 12.702], [2.022, 0.423, 10.028], [0.688, 0.314, 10.98], [8.833, 4.862, 10.611], [1.808, 2.898, 6.04], [3.081, 8.616, 6.9], [3.823, 3.295, 18.024], [1.847, 9.292, 23.511], [1.686, 2.915, 19.352], [5.347, 9.29, 23.507], [9.857, 8.113, 18.286], [0.119, 6.7, 19.392], [1.783, 8.127, 19.383], [3.598, 2.893, 23.073], [3.251, 6.021, 17.663], [3.505, 1.827, 19.383], [3.801, 8.642, 17.863], [6.495, 5.98, 17.429], [3.6, 4.362, 21.682], [7.1, 4.361, 21.691], [6.285, 4.022, 16.895], [1.856, 6.849, 23.455], [7.284, 8.53, 17.992], [0.097, 4.365, 21.694], [7.097, 2.888, 23.078], [5.406, 8.257, 19.597], [8.936, 0.386, 19.838], [8.847, 6.848, 23.462], [3.638, 7.108, 19.348], [0.16, 1.593, 19.429], [3.395, 0.689, 17.771], [5.415, 9.949, 16.082], [1.897, 5.632, 19.859], [1.851, 4.041, 23.503], [7.101, 1.636, 21.491], [5.587, 9.737, 18.068], [3.606, 6.89, 21.497], [0.09, 1.639, 21.496], [0.001, 5.138, 17.947], [5.35, 5.479, 21.979], [0.095, 9.611, 21.697], [7.1, 6.889, 21.5], [8.267, 3.997, 16.679], [3.596, 9.61, 21.69], [8.845, 4.04, 23.511], [2.074, 4.46, 18.023], [3.33, 2.167, 16.161], [3.599, 8.141, 23.084], [1.971, 9.578, 17.986], [0.097, 8.144, 23.09], [8.847, 5.48, 21.987], [1.927, 0.42, 19.87], [5.349, 1.596, 23.443], [7.098, 8.141, 23.087], [3.596, 1.635, 21.491], [0.242, 0.394, 17.828], [7.1, 9.608, 21.693], [5.349, 6.846, 23.456], [8.94, 9.777, 17.695], [0.096, 2.892, 23.081], [6.418, 3.356, 18.74], [5.348, 0.224, 21.974], [0.1, 6.891, 21.505], [8.845, 9.292, 23.515], [1.846, 0.228, 21.98], [5.345, 4.038, 23.504], [6.844, 6.814, 19.248], [9.174, 2.869, 18.893], [1.784, 3.442, 16.343], [8.731, 5.976, 19.824], [1.846, 1.6, 23.448], [8.846, 0.228, 21.981], [7.328, 1.801, 19.36], [1.85, 5.481, 21.981], [0.754, 9.193, 11.341], [8.844, 1.597, 23.454], [6.144, 3.27, 13.067], [5.239, 5.747, 19.882], [7.313, 0.617, 17.753], [10.48, 4.941, 14.424], [2.846, 6.276, 10.804], [1.48, 8.577, 16.381], [0.504, 9.24, 15.411], [8.994, 6.585, 15.899], [9.261, 4.078, 17.902], [5.497, 2.186, 16.165], [9.007, 2.099, 10.951], [3.244, 0.376, 13.146], [5.974, 0.803, 15.539], [9.174, 5.006, 12.188], [3.953, 7.365, 15.56], [5.388, 0.713, 19.679], [2.156, 0.839, 15.39], [10.318, 2.161, 14.762]]}, "run_times": ["melt and quench of 2 cells with the learned potential PET-MAD, 64 runs (160 atoms): 2,158 to 6,108 s each on 4 vCPUs (AMD EPYC, Intel Xeon).", "r²SCAN relaxation, 128 runs (160 atoms): 242 to 1,417 s each on 16 vCPUs (AMD EPYC, Intel Xeon).", "HSE06 single point, 4 runs (160 atoms): 644 to 973 s each on 16 vCPUs (AMD EPYC, Intel Xeon)."]}